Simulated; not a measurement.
{"title": "Ru dissolved in β-Ta", "series": ["Guests in β-Ta, between the sites", "Guests in β-Ta, on the host's site", "Ru in elemental metals, between the sites", "Ru in elemental metals, on the host's site"], "method": "Plane-wave PAW DFT in our DFT code, in a neutral periodic cell of the ideal crystal, of fixed size, at 0 K, with no zero-point energy or spin–orbit coupling. The learned potential PET-OMat-S 1.0 proposed starting structures, and gives none of the values. r²SCAN relaxed them with quicker settings: a 2×2×2 k-mesh, a smearing of 0.2 eV, coarser grids, larger cores for a host's late metals, and plane waves that fade out around 390 eV. r²SCAN's energies are single points at those structures, on a 5×5×5 mesh (interpolated from a coarser one) with that cutoff at 450 eV and a search for lower electronic and magnetic states, and are extrapolated from a smearing of 0.1 eV to none. PBEsol, RPBE and optB86b-vdW gave single points on the coarse mesh, with spin only where r²SCAN has moments and with those structures stretched to each one's own lattice, and take r²SCAN's correction for the mesh. Tantalum has 13 valence electrons.", "definitions": "A solution energy is that of putting one guest atom in the crystal, and is positive where that costs energy. The guest comes from hexagonal close-packed Ru. A removed host atom joins the host. A relaxation volume is by how much the defect would swell the crystal at a fixed shape (which the bulk modulus also assumes), from the cell's pressure. The strain energy is roughly what that swelling would take off the solution energy, and hasn't been taken off. A route's highest saddle includes the making of any vacancy, and so is its activation energy in equilibrium, along its easiest direction. Routes and sites that aren't listed aren't compared, and may be lower.", "known_errors": "These solution energies haven't been checked against measurements. Fast diffusers' activation energies in Ti and Zr were on average 24% off the measured ones. That misses our mark for the values. In tests, a final mesh 1.6 times as dense moved 9 solution energies by 0.03 eV on average (0.9% of their size, and 0.06 eV at most). Cells of twice the size moved 15 solution energies by 0.05 eV on average (1.4% of their size, and 0.19 eV at most). VASP in our DFT code's place moved 9 solution energies by 0.01 eV on average (0.3% of their size, and 0.03 eV at most).", "host": {"name": "β-Ta", "structure": "σ type (the β phase)", "space_group": "P4_2/mnm (136)", "r²SCAN lattice constants, Å": [10.209, 10.209, 5.304], "r²SCAN bulk modulus, GPa": 203, "supercell": "120 sites, at least 14.44 Å from their images"}, "sites": {"on the Ta site": {"solution energy, eV": {"r²SCAN": -1.08, "PBEsol": -0.95, "RPBE": -0.99, "optB86b-vdW": -0.95}, "agreement": "r²SCAN, PBEsol, RPBE and optB86b-vdW put it from -1.08 to -0.95 eV, a spread of 12% of r²SCAN's value.", "in r²SCAN": {"guest's nearest atoms' distances, Å": {"Ta": [2.67, 2.67, 2.67, 2.67, 2.93, 2.93, 2.93, 2.93, 3.04, 3.04, 3.04, 3.04]}, "guest's Bader charge, e": -1.72, "guest's Bader volume, Å³": 20.7, "guest's moment, μB": 0.0, "relaxation volume, Å³": -5.3, "those distances in the perfect crystal, Å": {"Ta": [2.75, 2.75, 2.75, 2.75, 2.93, 2.93, 2.93, 2.93, 3.05, 3.05, 3.05, 3.05]}, "guest's distance from the site, Å": 0.0, "largest move of a host atom, Å": 0.08, "strain energy of the fixed cell, eV": 0.01, "atoms around the guest (x y z from it, Å)": "Ta 0.66 -2.59 0.00; Ta -0.66 2.59 0.00; Ta -2.59 0.66 0.00; Ta 2.59 -0.66 0.00; Ta -1.85 -1.85 -1.33; Ta 1.85 1.85 1.33; Ta 1.85 1.85 -1.33; Ta -1.85 -1.85 1.33; Ta -1.06 1.06 2.65; Ta 1.06 -1.06 2.65; Ta 1.06 -1.06 -2.65; Ta -1.06 1.06 -2.65", "each Wyckoff site's energy over the lowest, with the quicker settings, eV": [["2a", 0.0], ["4f", 1.13], ["8i", 0.57], ["8i", 0.01], ["8j", 0.68]]}}, "added, as an interstitial": {"solution energy, eV": {"r²SCAN": 2.0, "PBEsol": 2.13, "RPBE": 2.01, "optB86b-vdW": 2.04}, "agreement": "r²SCAN, PBEsol, RPBE and optB86b-vdW put it from 2.00 to 2.13 eV, a spread of 6% of r²SCAN's value.", "in r²SCAN": {"form": "The guest lies off the sites, 1.85 Å from the nearest.", "guest's nearest atoms' distances, Å": {"Ta": [2.4, 2.4, 2.41, 2.41, 2.93, 2.94, 3.09, 3.1]}, "guest's moment, μB": 0.0, "relaxation volume, Å³": 17.6, "atoms around the guest (x y z from it, Å)": "Ta 0.07 -2.40 0.00; Ta -2.40 0.07 0.00; Ta 1.33 1.34 1.49; Ta 1.33 1.34 -1.50; Ta -0.93 -0.93 -2.62; Ta -0.93 -0.93 2.63; Ta 2.83 -1.26 0.00; Ta -1.26 2.83 0.00; Ta 1.69 -1.57 -2.59; Ta 1.69 -1.57 2.60; Ta -1.57 1.70 -2.59; Ta -1.57 1.70 2.60", "strain energy of the fixed cell, eV": 0.09}}}, "compared": {"lowest of these sites": {"r²SCAN": "Ta site", "PBEsol": "Ta site", "RPBE": "Ta site", "optB86b-vdW": "Ta site"}, "each route's highest saddle over the guest on its lowest site, eV": {"as an interstitial": {"r²SCAN": 4.44, "PBEsol": 4.36, "RPBE": 4.18, "optB86b-vdW": 4.21}}}, "run_times": ["r²SCAN relaxation of the perfect supercell, in our DFT code (120 atoms): 214 s on 16 vCPUs (AMD EPYC).", "r²SCAN single points at the full cutoff, on the fine mesh with a search for lower electronic states, and on the coarse mesh, in our DFT code, 8 runs (120 to 121 atoms): 1,021 to 1,402 s each on 16 vCPUs (AMD EPYC).", "single points in PBEsol, RPBE, optB86b-vdW, in our DFT code, 3 runs (120 to 121 atoms): 202 to 2,659 s each on 8 vCPUs (AMD EPYC, Intel Xeon).", "relaxations of a reference crystal or molecule in each functional, in our DFT code, 6 runs (1 to 30 atoms): 5 to 105 s each on 8 vCPUs (AMD EPYC).", "a search for single sites' forms with the learned potential PET-OMat-S 1.0, which only proposes structures (120 atoms): 266 s on 4 vCPUs (AMD EPYC).", "r²SCAN relaxations of one site, in our DFT code (120 atoms): 2,251 s on 8 vCPUs (AMD EPYC).", "a search for forms and paths with the learned potential PET-OMat-S 1.0, which only proposes structures (121 atoms): 1,831 s on 8 vCPUs (AMD EPYC).", "a stretch of the search for the lowest path, which is many r²SCAN relaxations and elastic bands, in our DFT code, 8 runs (121 atoms): 1,275 to 5,848 s each on 16 vCPUs (AMD EPYC, Intel Xeon)."]}